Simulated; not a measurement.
{"formula": "Ca3Ti2O7", "space_group": "Cmc2_1", "property": "Bader charges", "method": {"name": "r²SCAN, with Bader's analysis of the density", "program": "our DFT code", "known_error": "In our tests on over 100 crystals, our DFT code's and VASP's mean charges of an element differed by 0.01 e in the median, and by about 0.3 e at most, in perchlorates, where our DFT code's match a calculation with all the electrons."}, "notes": ["Sites are numbered by element in the order of the structure's list, and are given only where an element's atoms differ by 0.05 e or more.", "A Bader charge is not an oxidation state: in a salt it's usually smaller, and in an alloy it also counts how the atoms share the space.", "Our own script averages the atoms' charges, and gives any maximum of the density on a bond between two like atoms of a non-metal or metalloid to those atoms.", "The remaining notes are on the crystal's structure and ground state.", "The gap in r²SCAN is typically 20 to 30% too narrow, by our tests."], "structure": {"cell": {"a": 19.387, "b": 5.406, "c": 5.451}, "sites": [["Ca", "4a", 0, 0.2463, 0], ["Ca", "8b", 0.1876, 0.2415, 0.076], ["Ti", "8b", 0.0996, 0.2499, 0.5438], ["O", "4a", 0, 0.3214, 0.5517], ["O", "8b", 0.0843, 0.0388, 0.2446], ["O", "8b", 0.1121, 0.4601, 0.8241], ["O", "8b", 0.1976, 0.1862, 0.5164]], "relaxed_in": "r²SCAN", "starting_structure": "a calculated one from the Materials Project"}, "values": {"mean_charges_e": {"Ca": 1.59, "Ti": 2.33, "O": -1.35}, "charges_of_unlike_sites_e": {"O1": -1.32, "O2": -1.33, "O3": -1.33, "O4": -1.39}, "mean_basin_volumes_Å3": {"Ca": 11.7, "Ti": 6.7, "O": 13.5}}, "ground_state": {"method": "r²SCAN", "program": "our DFT code", "energy_above_hull_meV_per_atom": 11, "magnetic_order": "none"}, "run_times": {"this_property": ["Our DFT code, r²SCAN single point with Bader charges (24 atoms, 189 k-points): 12 s on 16 vCPUs (AMD EPYC)."]}}